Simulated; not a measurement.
{"title": "NH₃(g) → NH₂* + H*, at two bonded surface atoms (bare Al and bare N) on AlN(11-20)", "sort": "dissociative adsorption", "process": "epitaxy on AlN from the vapour, or its doping, pretreatment or contamination", "equation": "NH₃(g) → NH₂* + H*", "surface": "AlN(11-20): the unreconstructed a-plane. It is clean. The site is two bonded surface atoms (Al and N), which are bare. In the equation, * marks a group on the surface.", "molecules": ["ammonia"], "series": [{"series": "dissociative adsorption, as the crystal changes (reaction: NH₃(g) → NH₂* + H*; face: (11-20); cover of the other sites: none; site: two bonded surface atoms)", "what_changes": "the crystal", "here": "AlN, at two bonded surface atoms (bare Al and bare N)"}, {"series": "dissociative adsorption, as the face changes (reaction: NH₃(g) → NH₂* + H*; crystal: AlN; cover of the other sites: none)", "what_changes": "the face", "here": "(11-20), at two bonded surface atoms (bare Al and bare N)"}, {"series": "dissociative adsorption, as the reaction changes (crystal: AlN; face: (11-20); cover of the other sites: none; at two bonded surface atoms (bare Al and bare N))", "what_changes": "the reaction", "here": "NH₃(g) → NH₂* + H*"}], "method": {"slab": "The slab has 5 atomic layers, and was built at the bulk's r²SCAN+rVV10 lattice constants. Its lowest layer is held, as is the underside's ending of H. The top's reconstruction and cover were chosen, and weren't tested against others. For this record DFT relaxed all but the 32 held atoms of the slab's 96 (Al₄₀N₄₀H₁₆), in a periodic cell of 10.75 by 9.95 Å at 90° (1.07 nm²) that is 22.5 Å high.", "dft": "Plane-wave PAW DFT in our DFT code, with a cutoff of 510 eV (around which the plane waves fade out), a 2×2 mesh of k-points shifted from Γ by 0.5 and 0.5 of a step, Gaussian smearing of 0.02 eV and a dipole correction. Each gas is one molecule in a box, at the same cutoff. Structures were converged on r²SCAN+rVV10's own forces, to 0.03 eV/Å unless a doubt says otherwise, by our optimiser, in which a learned potential only chooses the next point. Each energy is then a single point with a search for lower electronic states, magnetic ones included. The values in HSE06-D3(BJ), rev-vdW-DF2, RPBE and ωB97M-V are such single points on r²SCAN+rVV10's structures, and not those methods' own minima or saddles. RPBE has no dispersion term, so can put a state that dispersion binds, as it does a large adsorbed molecule, far too high.", "search": "Paths were searched with the potential PET-MAD (PET-MAD-S 1.6, learned from r²SCAN without spin), with D3(BJ) added. From 2 choices of reacting atoms it relaxed 96 poses with the bonds half made, tried to climb from 9 of them to saddles, and drove the bonds from 10 other starts, and found 7 paths, repeats included. The choices were of these sorts: NH₂ goes to the Al atom and H to the N atom; NH₂ goes to the N atom and H to the Al atom. One of the lowest paths was then tried in DFT. Each saddle has a negative curvature in DFT, and was followed down on both sides. A lower path, or another reaction altogether, may exist. Any barrier between the gas and the path's start wasn't searched for in DFT.", "zero_point_terms": "They are harmonic, from the vibrations of 10 atoms at and around the reacting bonds, with all the others held. Each is for r²SCAN+rVV10's own states, and needn't suit a method whose value is between others.", "warnings": "The optimiser's points go through the program's interface for dynamics, which can warn of a trajectory's energy whenever the search jumps to an unrelated structure. A real change of electronic state at a given structure shows against its single point, and is then listed as a doubt."}, "known_errors": ["This sort of step missed our check against measurements. Against 3 measured activation energies of hydrides' and HCl's sticking on Si(001) and Ge(001), with zero-point terms added and the lowest of our mechanisms for each, r²SCAN+rVV10 was off by 0.33 eV on average (98% of their mean size), and too low in each. On the same structures the error was 0.26 eV (77%) in HSE06-D3(BJ), 0.21 eV (62%) in rev-vdW-DF2, 0.19 eV (57%) in RPBE. An apparent activation energy of sticking is only a rough measure of the saddle's energy from the gas.", "In 94 random steps of this kind, a second search with two to four times the tries found a path more than 0.1 eV lower, or one with no barrier, in 6, where barriers averaged 1.0 eV. Six slower ones hadn't ended, and neither search can find a mechanism that wasn't among its routes.", "On our structures, mostly of non-metals, VASP's single points repeated 133 of r²SCAN+rVV10's barriers to 0.008 eV on average (1% of their mean size), and 159 reaction energies to 0.012 eV (1%). A finer k-mesh moved such values by under 0.01 eV on average (under 1%), and by 0.17 eV at most.", "Energies are electronic ones, extrapolated to no smearing, with no zero-point, thermal or entropy terms and no spin–orbit coupling. They hold for this slab and coverage, and the slab's size wasn't varied for this case."], "reacting_bonds": {"site_and_mechanism": "NH₂ goes to the Al atom and H to the N atom", "bonds_to_form": ["N97–Al10", "H98–N7"], "bonds_to_break": ["N97–H98"]}, "outcome": "One saddle was found on the path.", "values": [{"quantity": "barrier", "definition": "The energy of the saddle less that of the path's start.", "eV": {"r²SCAN+rVV10": 1.29, "HSE06-D3(BJ)": 1.32, "rev-vdW-DF2": 1.27, "RPBE": 1.22, "ωB97M-V": 1.4}, "agreement": "The slab's 4 methods with dispersion span 0.13 eV, or 10% of r²SCAN+rVV10's value.", "zero_point_term_to_add_eV": {"r²SCAN+rVV10": -0.16}}, {"quantity": "saddle's energy from the gas", "definition": "The energy of the saddle less that of the reactants apart. It's negative where the saddle lies below the gas's level.", "eV": {"r²SCAN+rVV10": -0.7, "HSE06-D3(BJ)": -0.69, "rev-vdW-DF2": -0.59, "RPBE": -0.14, "ωB97M-V": -0.54}, "agreement": "The slab's 4 methods with dispersion agree on the sign, and span 0.16 eV, or 23% of r²SCAN+rVV10's value. RPBE, without dispersion, has the same sign as r²SCAN+rVV10.", "zero_point_term_to_add_eV": {"r²SCAN+rVV10": -0.03}}, {"quantity": "reverse barrier", "definition": "The energy of the saddle less that of the path's end.", "eV": {"r²SCAN+rVV10": 0.91, "HSE06-D3(BJ)": 0.93, "rev-vdW-DF2": 0.87, "RPBE": 0.88, "ωB97M-V": 1.06}, "agreement": "The slab's 4 methods with dispersion span 0.19 eV, or 21% of r²SCAN+rVV10's value.", "zero_point_term_to_add_eV": {"r²SCAN+rVV10": -0.08}}, {"quantity": "adsorption energy", "definition": "The energy of the path's start less that of the reactants apart. It's negative where the gas binds, before it reacts. Only places near the reacting sites were searched.", "eV": {"r²SCAN+rVV10": -1.99, "HSE06-D3(BJ)": -2.01, "rev-vdW-DF2": -1.85, "RPBE": -1.36, "ωB97M-V": -1.94}, "agreement": "The slab's 4 methods with dispersion agree on the sign, and span 0.16 eV, or 8% of r²SCAN+rVV10's value. RPBE, without dispersion, has the same sign as r²SCAN+rVV10.", "zero_point_term_to_add_eV": {"r²SCAN+rVV10": 0.13}}, {"quantity": "reaction energy", "definition": "The energy of the path's end less that of the reactants apart. It's negative where the step releases energy. The product is the minimum in which this path ends, and may not be the lowest.", "eV": {"r²SCAN+rVV10": -1.61, "HSE06-D3(BJ)": -1.62, "rev-vdW-DF2": -1.45, "RPBE": -1.02, "ωB97M-V": -1.6}, "agreement": "The slab's 4 methods with dispersion agree on the sign, and span 0.17 eV, or 11% of r²SCAN+rVV10's value. RPBE, without dispersion, has the same sign as r²SCAN+rVV10.", "zero_point_term_to_add_eV": {"r²SCAN+rVV10": 0.05}}], "rate_constants": {"about": "log₁₀ of rates in s⁻¹ over one saddle at one site, by harmonic transition-state theory. Each takes its method's energies, and r²SCAN+rVV10's quantum vibrations of the atoms that the zero-point terms cover, with those under 50 cm⁻¹ raised to that. The spread is that of the methods with dispersion. It isn't the whole error, since tunnelling, other paths, anharmonic motion and the other atoms' entropy are left out. None is given where a barrier is too low for the theory, or from a molecule that the method binds by under 3kT. They haven't been checked against measurements, and aren't rates of growth or etching.", "tables": [{"of": "From the gas over the saddle. It's for a free site and an ideal gas at 1 Torr, and holds while adsorbed molecules mostly desorb again. None is given where they would mostly fill the site.", "rates": [{"celsius": 1100, "log10_per_second": {"r²SCAN+rVV10": null, "HSE06-D3(BJ)": null, "rev-vdW-DF2": 4.7, "RPBE": 3.1, "ωB97M-V": 4.6}}, {"celsius": 1350, "log10_per_second": {"r²SCAN+rVV10": null, "HSE06-D3(BJ)": 4.8, "rev-vdW-DF2": 4.5, "RPBE": 3.1, "ωB97M-V": 4.4}}, {"celsius": 1600, "log10_per_second": {"r²SCAN+rVV10": 4.7, "HSE06-D3(BJ)": 4.6, "rev-vdW-DF2": 4.4, "RPBE": 3.2, "ωB97M-V": 4.2}, "spread_in_decades": 0.5}]}, {"of": "From the path's start over the saddle. The molecule can desorb instead, so this doesn't rank gases by how readily they react.", "rates": [{"celsius": 1100, "log10_per_second": {"r²SCAN+rVV10": 9.1, "HSE06-D3(BJ)": 9.0, "rev-vdW-DF2": 9.2, "RPBE": 9.4, "ωB97M-V": 8.7}, "spread_in_decades": 0.5}, {"celsius": 1350, "log10_per_second": {"r²SCAN+rVV10": 9.8, "HSE06-D3(BJ)": 9.7, "rev-vdW-DF2": 9.9, "RPBE": 10.1, "ωB97M-V": 9.5}, "spread_in_decades": 0.4}, {"celsius": 1600, "log10_per_second": {"r²SCAN+rVV10": 10.3, "HSE06-D3(BJ)": 10.3, "rev-vdW-DF2": 10.4, "RPBE": 10.5, "ωB97M-V": 10.0}, "spread_in_decades": 0.4}]}, {"of": "Backwards from the path's end over the saddle.", "rates": [{"celsius": 1100, "log10_per_second": {"r²SCAN+rVV10": 9.5, "HSE06-D3(BJ)": 9.4, "rev-vdW-DF2": 9.7, "RPBE": 9.6, "ωB97M-V": 9.0}, "spread_in_decades": 0.7}, {"celsius": 1350, "log10_per_second": {"r²SCAN+rVV10": 10.0, "HSE06-D3(BJ)": 9.9, "rev-vdW-DF2": 10.1, "RPBE": 10.1, "ωB97M-V": 9.5}, "spread_in_decades": 0.6}, {"celsius": 1600, "log10_per_second": {"r²SCAN+rVV10": 10.3, "HSE06-D3(BJ)": 10.3, "rev-vdW-DF2": 10.5, "RPBE": 10.4, "ωB97M-V": 9.9}, "spread_in_decades": 0.6}]}]}, "states": {"about": "All of these are r²SCAN+rVV10's, unless a key names another method. An atom's number is its place in the cell, and a bonded neighbour is any atom within about 1.3 times the sum of the covalent radii, which at a saddle can be a mere contact. Energies count from the surface before the step, with any arriving gas far away. An imaginary wavenumber is from DFT's curvature along a direction that the optimiser's model gave, so its size is a lower limit. Stiff vibrations are the harmonic ones above 1300 cm⁻¹, of the atoms around the reacting bonds alone. A slab's gap and edges are those of the whole thin slab at its k-points, surface states and underside included, so they aren't the material's own. Those points omit Γ, so they can overstate even the slab's gap, and serve only to compare states. Where a molecule has no bound empty level, its LUMO is a state of its box. The dipole is the whole cell's, and is positive where its positive end is on top.", "in_order": [{"state": "the surface before the step", "is": "a minimum", "bonded_neighbours_Å": {"N7": "Al5 1.78, Al10 1.79, Al25 1.85", "Al10": "N12 1.78, N7 1.79, N24 1.85"}, "bader_charges_e": {"N7": -2.44, "Al10": 2.44}, "gap_eV": {"r²SCAN+rVV10": 4.05, "HSE06-D3(BJ)": 4.75}, "band_edges_from_the_vacuum_eV": {"r²SCAN+rVV10": {"highest_filled": -6.04, "lowest_empty": -1.99}, "HSE06-D3(BJ)": {"highest_filled": -6.51, "lowest_empty": -1.76}}, "dipole_e_Å": 0.79}, {"state": "the arriving gas", "is": "a molecule of NH₃", "lengths_Å": {"N97–H98": 1.01}, "stiff_vibrations_per_cm": [1670, 1671, 3473, 3592, 3595], "bonded_neighbours_Å": {"N97": "H98 1.01, H99 1.01, H100 1.01", "H98": "N97 1.01"}, "bader_charges_e": {"N97": -1.05, "H98": 0.35}, "homo_lumo_gap_eV": {"r²SCAN+rVV10": 6.23, "HSE06-D3(BJ)": 6.76}}, {"state": "the path's start", "is": "a minimum", "energy_eV": -1.99, "lengths_Å": {"N97–Al10": 1.97, "H98–N7": 3.5, "N97–H98": 1.01}, "stiff_vibrations_per_cm": [1602, 1682, 3175, 3260, 3563], "bonded_neighbours_Å": {"N7": "Al5 1.78, Al10 1.83, Al25 1.84", "Al10": "N12 1.81, N7 1.83, N24 1.91, N97 1.97", "N97": "H98 1.01, H100 1.03, H99 1.03, Al10 1.97", "H98": "N97 1.01"}, "bader_charges_e": {"N7": -2.43, "Al10": 2.5, "N97": -1.34, "H98": 0.4, "sum over the atoms from the gas": -0.05}, "gap_eV": {"r²SCAN+rVV10": 3.81, "HSE06-D3(BJ)": 4.52}, "dipole_e_Å": 1.16}, {"state": "the saddle", "is": "a saddle", "energy_eV": -0.7, "lengths_Å": {"N97–Al10": 1.89, "H98–N7": 1.32, "N97–H98": 1.36}, "angles_deg": {"H98–N97–Al10": 68, "N97–H98–N7": 139}, "imaginary_wavenumber_per_cm": 1420, "stiff_vibrations_per_cm": [1452, 1521, 1679, 3509, 3612], "bonded_neighbours_Å": {"N7": "H98 1.32, Al5 1.81, Al25 1.86, Al10 1.94", "Al10": "N12 1.81, N24 1.88, N97 1.89, N7 1.94, H98 1.88", "N97": "H99 1.01, H100 1.01, Al10 1.89", "H98": "N7 1.32, Al10 1.88"}, "bader_charges_e": {"N7": -2.29, "Al10": 2.5, "N97": -1.44, "H98": 0.47, "sum over the atoms from the gas": -0.2}, "gap_eV": {"r²SCAN+rVV10": 3.86, "HSE06-D3(BJ)": 4.59}, "dipole_e_Å": 0.97}, {"state": "the path's end", "is": "a minimum", "energy_eV": -1.61, "lengths_Å": {"N97–Al10": 1.8, "H98–N7": 1.02, "N97–H98": 2.91}, "stiff_vibrations_per_cm": [1552, 3459, 3545, 3630], "bonded_neighbours_Å": {"N7": "H98 1.02, Al5 1.84, Al25 1.90, Al10 1.99", "Al10": "N97 1.80, N12 1.83, N24 1.94, N7 1.99", "N97": "H99 1.01, H100 1.01, Al10 1.80", "H98": "N7 1.02"}, "bader_charges_e": {"N7": -2.05, "Al10": 2.51, "N97": -1.54, "H98": 0.37, "sum over the atoms from the gas": -0.47}, "gap_eV": {"r²SCAN+rVV10": 2.95, "HSE06-D3(BJ)": 3.82}, "dipole_e_Å": 0.72}]}, "structures": {"about": "Positions in Å of the reacting groups and the atoms that hold them, with the vacuum along +z. The slab is periodic in its plane, so two bonded atoms may be printed a cell apart. The minima and saddles are r²SCAN+rVV10's.", "the path's start": "Al5 4.64 2.61 13.31; N7 4.49 4.37 13.49; Al10 6.19 5.06 13.49; N12 6.27 6.87 13.49; N24 7.16 4.39 11.98; Al25 3.59 4.98 12.01; N97 7.22 4.29 14.99; H98 7.00 4.63 15.92; H99 8.23 4.42 14.79; H100 7.02 3.28 14.93", "the saddle": "Al5 4.63 2.56 13.28; N7 4.47 4.34 13.52; Al10 6.27 5.06 13.50; N12 6.26 6.87 13.46; N24 7.17 4.39 11.99; Al25 3.58 4.99 12.02; N97 6.23 4.49 15.31; H98 5.00 4.43 14.73; H99 6.44 5.14 16.05; H100 6.54 3.56 15.55", "the path's end": "Al5 4.65 2.52 13.31; N7 4.47 4.34 13.49; Al10 6.33 5.04 13.65; N12 6.25 6.86 13.47; N24 7.14 4.39 12.01; Al25 3.57 5.01 11.95; N97 6.83 4.45 15.27; H98 4.07 4.63 14.38; H99 7.45 5.00 15.85; H100 7.04 3.47 15.42"}, "run_times": ["relaxations with the learned potential PET-MAD and D3(BJ) (96 atoms): 39 s on 8 vCPUs (AMD EPYC).", "search for the step's paths with the learned potential PET-MAD and D3(BJ) (100 atoms): 3,254 s on 16 vCPUs (AMD EPYC).", "r²SCAN+rVV10 relaxation in our DFT code, with the learned potential PET-MAD choosing the steps, 2 runs (96 to 100 atoms): 51 to 61 s each on 16 vCPUs (AMD EPYC, AMD EPYC 9755).", "r²SCAN+rVV10 single point in our DFT code, with a search for lower electronic states, 5 runs (96 to 100 atoms): 68 to 150 s each on 16 vCPUs (AMD EPYC, Intel Xeon).", "r²SCAN+rVV10 relaxation of a molecule in our DFT code, with the learned potential PET-MAD choosing the steps (4 atoms): 12 s on 8 vCPUs (AMD EPYC).", "r²SCAN+rVV10 single point of a molecule in our DFT code, with a search for lower electronic states (4 atoms): 13 s on 8 vCPUs (AMD EPYC).", "r²SCAN+rVV10 search for saddles and their ends in our DFT code, with the learned potential PET-MAD choosing the steps (100 atoms): 360 s on 16 vCPUs (Intel Xeon).", "rev-vdW-DF2 single point of a molecule in our DFT code, with a search for lower electronic states (4 atoms): 10 s on 8 vCPUs (AMD EPYC).", "RPBE single point of a molecule in our DFT code, with a search for lower electronic states (4 atoms): 6 s on 8 vCPUs (AMD EPYC).", "HSE06-D3(BJ) single point of a molecule in our DFT code, with a search for lower electronic states (4 atoms): 11 s on 8 vCPUs (AMD EPYC).", "ωB97M-V single point of a molecule in our DFT code, with a search for lower electronic states (4 atoms): 32 s on 8 vCPUs (AMD EPYC).", "rev-vdW-DF2 single point in our DFT code, with a search for lower electronic states (96 atoms): 149 s on 16 vCPUs (Intel Xeon).", "RPBE single point in our DFT code, with a search for lower electronic states (96 atoms): 51 s on 16 vCPUs (AMD EPYC).", "HSE06-D3(BJ) single point in our DFT code, with a search for lower electronic states (96 atoms): 556 s on 16 vCPUs (Intel Xeon).", "ωB97M-V single point in our DFT code, with a search for lower electronic states (96 atoms): 787 s on 16 vCPUs (AMD EPYC).", "rev-vdW-DF2 single points on 3 structures in our DFT code, with a search for lower electronic states (100 atoms): 244 s on 16 vCPUs (Intel Xeon).", "RPBE single points on 3 structures in our DFT code, with a search for lower electronic states (100 atoms): 226 s on 16 vCPUs (Intel Xeon).", "HSE06-D3(BJ) single points on 3 structures in our DFT code, with a search for lower electronic states (100 atoms): 730 s on 16 vCPUs (AMD EPYC).", "ωB97M-V single points on 3 structures in our DFT code, with a search for lower electronic states (100 atoms): 5,775 s on 16 vCPUs (Intel Xeon).", "r²SCAN+rVV10 force constants by finite differences in our DFT code, 4 runs (96 to 100 atoms): 339 to 580 s each on 16 vCPUs (AMD EPYC, Intel Xeon).", "r²SCAN+rVV10 force constants by finite differences in our DFT code (4 atoms): 40 s on 8 vCPUs (AMD EPYC)."]}